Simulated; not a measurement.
{"formula": "C12H12Cl2CuN2O10", "space_group": "P-1", "property": "Bader charges", "method": {"name": "r²SCAN+rVV10, with Bader's analysis of the density", "program": "our DFT code", "known_error": "In our tests on over 100 crystals, our DFT code's and VASP's mean charges of an element differed by 0.01 e in the median, and by about 0.3 e at most, in perchlorates, where our DFT code's match a calculation with all the electrons."}, "notes": ["Sites are numbered by element in the order of the structure's list, and are given only where an element's atoms differ by 0.05 e or more.", "A Bader charge is not an oxidation state: in a salt it's usually smaller, and in an alloy it also counts how the atoms share the space.", "Our own script averages the atoms' charges, and gives any maximum of the density on a bond between two like atoms of a non-metal or metalloid to those atoms.", "The remaining notes are on the crystal's structure and ground state.", "Without a U, the gap in r²SCAN+rVV10 of a compound with moments on an open d shell can be several times too narrow.", "r²SCAN+rVV10 can choose the wrong magnetic order, or give one to a crystal that really has none."], "caution": "The crystal's structure or ground state is in some doubt; see the notes after the results.", "structure": {"cell": {"a": 7.657, "b": 10.39, "c": 10.626, "alpha": 76.58, "beta": 74.75, "gamma": 81.15}, "sites": [["N", "2i", 0.0995, 0.4309, 0.2583], ["N", "2i", 0.3401, 0.23, 0.2004], ["H", "2i", 0.0335, 0.7537, 0.0014], ["H", "2i", 0.0644, 0.7919, 0.4136], ["H", "2i", 0.0875, 0.4791, 0.6018], ["H", "2i", 0.1358, 0.2692, 0.7617], ["H", "2i", 0.1678, 0.6937, 0.513], ["H", "2i", 0.1754, 0.0084, 0.4103], ["H", "2i", 0.2624, 0.6452, 0.8223], ["H", "2i", 0.3023, 0.0435, 0.4906], ["H", "2i", 0.3273, 0.9605, 0.9642], ["H", "2i", 0.3678, 0.7786, 0.1558], ["H", "2i", 0.4751, 0.453, 0.7652], ["H", "2i", 0.4804, 0.0501, 0.2614], ["Cu", "2i", 0.1547, 0.2549, 0.3649], ["C", "2i", 0.0147, 0.4676, 0.7052], ["C", "2i", 0.053, 0.6627, 0.0727], ["C", "2i", 0.041, 0.3493, 0.7962], ["C", "2i", 0.1746, 0.556, 0.0315], ["C", "2i", 0.1938, 0.4416, 0.1297], ["C", "2i", 0.2795, 0.5576, 0.8985], ["C", "2i", 0.3205, 0.3322, 0.0979], ["C", "2i", 0.398, 0.4513, 0.867], ["C", "2i", 0.4235, 0.3356, 0.9664], ["C", "2i", 0.4278, 0.8765, 0.9505], ["C", "2i", 0.4494, 0.7748, 0.0562], ["C", "2i", 0.4643, 0.1289, 0.1773], ["O", "2i", 0.0552, 0.8572, 0.7191], ["O", "2i", 0.052, 0.7126, 0.4853], ["O", "2i", 0.0827, 0.0585, 0.0856], ["O", "2i", 0.1273, 0.9347, 0.2924], ["O", "2i", 0.1632, 0.0438, 0.7557], ["O", "2i", 0.1888, 0.071, 0.4627], ["O", "2i", 0.3213, 0.3298, 0.4887], ["O", "2i", 0.3622, 0.6524, 0.5731], ["O", "2i", 0.4729, 0.8641, 0.5227], ["O", "2i", 0.4985, 0.2529, 0.6493], ["Cl", "2i", 0.0055, 0.9758, 0.7757], ["Cl", "2i", 0.496, 0.2661, 0.512]], "relaxed_in": "r²SCAN+rVV10", "starting_structure": "a measured one from the Crystallography Open Database"}, "values": {"mean_charges_e": {"N": -1.33, "H": 0.3, "Cu": 1.22, "C": 0.17, "O": -1.08, "Cl": 3.3}, "charges_of_unlike_sites_e": {"H1": 0.14, "H2": 0.65, "H3": 0.13, "H4": 0.14, "H5": 0.64, "H6": 0.64, "H7": 0.11, "H8": 0.65, "H9": 0.14, "H10": 0.12, "H11": 0.11, "H12": 0.12, "C1": 0.56, "C2": -0.04, "C3": 0.0, "C4": 0.0, "C5": 0.5, "C6": -0.02, "C7": 0.51, "C8": -0.02, "C9": 0.01, "C10": 0.0, "C11": -0.02, "C12": 0.57, "O1": -1.05, "O2": -1.21, "O3": -1.06, "O4": -1.01, "O5": -1.05, "O6": -1.21, "O7": -1.05, "O8": -1.04, "O9": -1.05, "O10": -1.05}, "mean_basin_volumes_Å3": {"N": 13.1, "H": 4.5, "Cu": 9.8, "C": 10.2, "O": 16.5, "Cl": 5.5}}, "ground_state": {"method": "r²SCAN+rVV10", "program": "our DFT code", "energy_above_hull_meV_per_atom": 583, "magnetic_order": "ferromagnetic", "kind_of_order_is_decided_in_this_method": false}, "notes_on_the_results": {"notes": ["The remaining notes are on the crystal's structure and ground state.", "The magnetic order is undecided, since the lowest states are too close to rank with confidence."]}, "run_times": {"this_property": ["Our DFT code, r²SCAN+rVV10 single point with Bader charges (78 atoms, 60 k-points, spin-polarised): 3.0 min on 16 vCPUs (Intel Xeon)."]}}